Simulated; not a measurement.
{"formula": "K3ScPu2S6", "space_group": "C2/m", "property": "Bader charges", "method": {"name": "r²SCAN+rVV10, with Bader's analysis of the density", "program": "our DFT code", "known_error": "In our tests on over 100 crystals, our DFT code's and VASP's mean charges of an element differed by 0.01 e in the median, and by about 0.3 e at most, in perchlorates, where our DFT code's match a calculation with all the electrons."}, "notes": ["A Bader charge is not an oxidation state: in a salt it's usually smaller, and in an alloy it also counts how the atoms share the space.", "Our own script averages the atoms' charges, and gives any maximum of the density on a bond between two like atoms of a non-metal or metalloid to those atoms.", "The values leave out spin–orbit coupling.", "The remaining notes are on the crystal's structure and ground state.", "A partly filled 5f shell has several states in r²SCAN, and a calculation can end in one that is up to 0.1 eV per atom above the lowest, with another gap and another ranking of the magnetic orders.", "r²SCAN puts the filled 5f levels of plutonium too high and the empty ones too low, so the real gap may be much wider than r²SCAN's.", "With spin–orbit coupling a gap in r²SCAN+rVV10 is usually too narrow, so it needn't be nearer the real one than the gap without.", "r²SCAN+rVV10 can choose the wrong magnetic order, or give one to a crystal that really has none."], "caution": "The crystal's structure or ground state is in some doubt; see the notes after the results.", "values": {"mean_charges_e": {"K": 0.8, "Sc": 1.89, "Pu": 1.82, "S": -1.32}, "mean_basin_volumes_Å3": {"K": 20.7, "Sc": 10.6, "Pu": 20.6, "S": 31.9}}, "structure": {"cell": {"a": 6.986, "b": 12.099, "c": 7.591, "beta": 107.86}, "sites": [["K", "2a", 0, 0, 0], ["K", "4g", 0, 0.3311, 0], ["Sc", "2d", 0, 0.5, 0.5], ["Pu", "4h", 0, 0.1664, 0.5], ["S", "4i", 0.2514, 0, 0.7018], ["S", "8j", 0.2255, 0.3418, 0.7015]], "relaxed_in": "r²SCAN+rVV10", "starting_structure": "a calculated one from the Alexandria database"}, "ground_state": {"method": "r²SCAN+rVV10", "program": "our DFT code", "energy_above_hull_meV_per_atom": 11, "magnetic_order": "antiferromagnetic"}, "notes_on_the_results": {"notes": ["The remaining notes are on the crystal's structure and ground state.", "The ground state's moments on plutonium are the spins alone, without the orbital moments that spin–orbit coupling brings. The real moments on plutonium, and their order, may be quite different, or they may vanish.", "In its magnetic order, a distortion shifts atoms by up to 0.02 Å, which is averaged out in the structure that is given.", "The ground state's band edges weren't searched for again with spin–orbit coupling, so its gap with that may be too wide."]}, "run_times": {"this_property": ["Our DFT code, r²SCAN+rVV10 single point with Bader charges (48 atoms, 48 k-points, spin-polarised): 11 min on 32 vCPUs (Intel Xeon)."]}}